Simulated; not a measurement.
{"formula": "CsInCl3", "space_group": "I4/m", "property": "relaxed structure and ground state", "method": {"name": "vdW-DF2", "program": "VASP 6.6.1", "in_general": "The crystal is relaxed with density functional theory in VASP, a plane-wave PAW code, using vdW-DF2, a nonlocal van der Waals functional, with spin. DFT starts from a learned potential's guess (PET-MAD or PET-OMat) where that lies near the starting structure, and from the starting structure too where the guess goes far. A few collinear magnetic orders are tried wherever a moment survives, and the relaxation keeps the starting symmetry unless such an order lowers it. All this is at 0 K, for perfectly ordered crystals, without zero-point energy, spin–orbit coupling or a Hubbard U. VASP gives the energies, forces and stresses, and our own optimiser moves the atoms and the cell, with the stress corrected for the finite cutoff."}, "values": {"volume_Å3_per_atom": 34.57, "density_g_per_cm3": 3.4, "formation_energy_eV_per_atom": -1.743, "band_gap_eV": 1.85, "least_direct_gap_eV": 1.94, "magnetic_order": "none"}, "structure": {"cell": {"a": 17.445, "c": 11.359}, "sites": [["Cs", "4d", 0, 0.5, 0.25], ["Cs", "16i", 0.109, 0.2122, 0.22], ["In", "2a", 0, 0, 0], ["In", "2b", 0, 0, 0.5], ["In", "8h", 0.0923, 0.6933, 0], ["In", "8h", 0.2459, 0.4167, 0], ["Cl", "4e", 0, 0, 0.2716], ["Cl", "8h", 0.049, 0.8361, 0], ["Cl", "8h", 0.0504, 0.3502, 0], ["Cl", "8h", 0.1345, 0.5528, 0], ["Cl", "8h", 0.2353, 0.7409, 0], ["Cl", "8h", 0.3639, 0.5642, 0], ["Cl", "16i", 0.0942, 0.6988, 0.2328]], "relaxed_in": "vdW-DF2", "starting_structure": "a calculated one from the Open Quantum Materials Database", "before_relaxation": {"space_group": "I4/m", "cell": {"a": 17.144, "c": 11.125}, "sites": [["Cs", "4d", 0, 0.5, 0.25], ["Cs", "16i", 0.1081, 0.2121, 0.2206], ["In", "2a", 0, 0, 0], ["In", "2b", 0, 0, 0.5], ["In", "8h", 0.0928, 0.6943, 0], ["In", "8h", 0.244, 0.4163, 0], ["Cl", "4e", 0, 0, 0.2711], ["Cl", "8h", 0.0482, 0.8363, 0], ["Cl", "8h", 0.0486, 0.351, 0], ["Cl", "8h", 0.1374, 0.5544, 0], ["Cl", "8h", 0.2351, 0.7421, 0], ["Cl", "8h", 0.3642, 0.5626, 0], ["Cl", "16i", 0.0942, 0.6995, 0.2325]]}}, "notes_on_the_results": {"notes": ["Relaxed CsInCl₃: space group I4/m, 50 atoms in the primitive cell, 34.57 Å³ per atom, 3.40 g/cm³", "Neighbours: Cs1 has 12 Cl (4 at 3.80, 4 at 3.84 and 4 at 3.96 Å) [CsCl₁₂ cuboctahedron]. Cs2 has 11 Cl at 3.53 to 4.27 Å. In1 has 6 Cl (4 at 2.98 and 2 at 3.09 Å) [InCl₆ octahedron]. In2 and In3 have 6 Cl at 2.56 to 2.65 Å [InCl₆ octahedron]. In4 has 7 Cl at 3.07 to 3.60 Å [distorted InCl₇ pentagonal bipyramid]. Cl1, Cl2 and Cl7 have 2 In (1 at 2.59 to 2.65 and 1 at 2.98 to 3.15 Å) (166 to 180° apart) and 4 Cs at 3.76 to 4.20 Å. Cl3 has 2 In at 2.60 and 3.60 Å and 4 Cs (2 at 3.62 and 2 at 3.96 Å). Cl4 has 2 In at 2.56 and 3.07 Å (157° apart) and 4 Cs (2 at 3.80 and 2 at 4.27 Å). Cl5 has 2 In at 2.63 and 3.17 Å (166° apart) and 4 Cs (2 at 3.64 and 2 at 4.03 Å). Cl6 has 3 In (1 at 2.62, 1 at 3.30 and 1 at 3.44 Å) and 2 Cs at 3.53 Å.", "Formation energy: −1.743 eV per atom, from bcc Cs (space group Im-3m), tetragonal In (space group I4/mmm) and Cl₂ molecules.", "Magnetism: no moments survive from a start with parallel spins.", "Band gap (vdW-DF2): 1.85 eV, indirect, from the zone-boundary point k = (0.5, 0.5, 0) to the zone-boundary point k = (0.5, 0, 0.5). The least direct gap is 1.94 eV, at the zone-boundary point k = (0.5, 0, 0.5). Here k is in the reciprocal axes of the conventional cell."]}, "run_times": {"this_calculation": ["The learned potential PET-MAD, first guess at the structure, which DFT may not use (50 atoms): 18 s on 4 vCPUs (AMD EPYC).", "VASP, vdW-DF2 single point (50 atoms, 4 k-points, spin-polarised, light settings): 15 min on 32 vCPUs (AMD EPYC).", "The learned potential PET-OMat, finite-difference Hessian to precondition DFT's relaxation, 2 runs (50 atoms): 16 s each on 4 vCPUs (Intel Xeon).", "VASP, vdW-DF2 relaxation, 2 runs (50 atoms): 70 min (4 k-points, 6 steps) and 88 min (3×3×3 k-mesh, 3 steps) on 32 vCPUs.", "VASP, vdW-DF2 single point with band energies (50 atoms, 2×2×2 k-mesh, bands at 73 k-points): 3.6 h on 32 vCPUs (Intel Xeon).", "Together these used 207 vCPU-hours."]}}